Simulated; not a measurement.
{"subject": "Diffusion of one Co adatom at a close-packed step of Ni(100)", "series": ["Adatoms at a close-packed step of Ni(100), in which the adatom changes", "Co adatoms at a close-packed step of metals' fcc (100) faces, in which the substrate's metal changes"], "substrate": "The cell has Ni₈₀ and one adatom, in 10.05 × 11.51 Å at 84°, and is 23.3 Å high. It was cut from the fcc crystal (a = 3.554 Å in RPBE), with close-packed rows along x, and its lowest 40 atoms are held. The slab is the vicinal (9 1 1) face, whose straight steps have no kinks and lie only four or five rows apart. In RPBE the slab's moments of over 0.3 μB are all parallel. The clean slab was relaxed in each semilocal method, also from one random shake, which found nothing lower by over 0.02 eV. No other reconstruction was tried, whatever the real face does.", "method": {"RPBE": "Plane-wave PAW in the DFT code, with a cutoff of 420 eV (the middle of a smooth one), 3 × 3 k-points centred on Γ, Gaussian smearing of 0.15 eV extrapolated to zero, and a dipole correction. Spin is collinear, with a free moment. Each site and saddle is converged to 0.03 eV/Å on DFT's own forces, and each saddle's DFT curvature along its path is negative or nearly zero, unless a doubt says otherwise. Forces had an SCF tolerance of 1e-6 eV an atom, which is looser than the default. Each energy had the default, and the program's search for lower electronic states. In a magnetic slab that search keeps the order of the slab's moments.", "r²SCAN+rVV10": "Converged in the same way at its own lattice constant (-2.5%), with a cutoff of 510 eV. Its points began at RPBE's, and it had no search of its own for other sites or paths.", "search": "The learned potential PET-OMat-S v1.0.0, corrected to this case's 34 RPBE points, proposed the structures. From 18 unlike places it found 4 sites and traced 6 paths between sites, and 1 exchange with one surface atom, of which DFT followed the lowest if it came within about 0.6 eV of the hops. Every energy here is DFT's, but which sites a saddle joins, and the stability of each point in other directions, rest on that corrected potential.", "left_out": "The energies have no zero-point or thermal part, and no spin–orbit coupling. The cell is neutral, and the surface has no defects but those named."}, "known_errors": ["Against 5 measured barriers along steps, r²SCAN+rVV10's median error is 35% (0.27 eV), and against 10 measured Ehrlich–Schwoebel barriers it is 0.15 eV (120% of their mean size), with 0.68 eV the worst. PBEsol's are 39% and 136%, and RPBE's 30% and 98%. Always guessing the median measured value would err by 18% and 0.05 eV (44%), so both miss our marks. It was noticed afterwards that one measured descent probably counts from a trap at the step's brink. Counted so, r²SCAN+rVV10's median error falls to 0.10 eV (85%), which still misses. Real steps have kinks, at which descent can be easier. On flat faces, mostly of metals, r²SCAN+rVV10's barriers have a median error of 26% against 87 measurements, which misses our mark of 20%.", "Against 26 measured adsorption energies of metal atoms, nearly all on metals, r²SCAN+rVV10's median error is 26% (0.53 eV; always guessing the measured median gives 15%), and it binds too strongly in 21. That misses our mark of 10%.", "A harder search from other starts, begun on another potential, was made for 7 random cases of this sort (1 slower one had not ended, and may do worse). It changed none of 27 barriers by over 0.03 eV, and 1 more had a value in only one of the searches. Rearranged structures are only met by chance, and it met one over 0.1 eV below the usual search's lowest in none of those cases.", "In 4 random cases at steps, one more layer with a finer k-mesh and more vacuum changed barriers by a mean of 0.02 eV (4% of their mean size) and at most 0.05 eV, and adsorption energies by a mean of 0.01 eV (1% or less of their mean size) and at most 0.01 eV. It changed one case's Ehrlich–Schwoebel barriers by more, from +0.09 to -0.06 eV by a hop, and from -0.07 to -0.16 by exchange. Wider terraces weren't tried. "], "meanings": "An adsorption energy is from the clean slab and the free atom, and is negative where the atom binds. The terrace's hop runs along the step, between the first and second rows behind the edge's own. A barrier for descending counts from the lowest site at the brink, or from the terrace's if the brink has none. An Ehrlich–Schwoebel barrier is the descent's saddle less that of the terrace's hop. In an exchange the adatom takes the place of an atom of the edge, and pushes it out to the step's foot. Exchange on the terrace and along the foot isn't covered, though on some (100) faces it is the terrace's easier move.", "energies_eV": {"barrier for hopping on the terrace": {"RPBE": 0.77, "r²SCAN+rVV10": 0.746}, "barrier for hopping along the step's foot": {"RPBE": 0.443, "r²SCAN+rVV10": 0.493}, "barrier for descending by a hop": {"RPBE": 0.997, "r²SCAN+rVV10": 1.209}, "Ehrlich–Schwoebel barrier, by a hop": {"RPBE": 0.282, "r²SCAN+rVV10": 0.608}, "barrier for descending by exchange": {"RPBE": 0.718, "r²SCAN+rVV10": 0.884}, "Ehrlich–Schwoebel barrier, by exchange": {"RPBE": 0.003, "r²SCAN+rVV10": 0.283}, "energy at the step's foot, from the terrace": {"RPBE": -0.337, "r²SCAN+rVV10": -0.332}, "adsorption energy at the step's foot": {"RPBE": -3.907, "r²SCAN+rVV10": -4.545}}, "rates_per_second": {"about": "At 25, 100, 250 and 400 °C, for crossing one copy of that saddle from the site that its barrier counts from, by transition-state theory with no tunnelling or recrossing. Every method takes RPBE's prefactors, which treat the adatom alone, on a held slab, as a quantum harmonic oscillator. The prefactors haven't been checked against measurements, and an error of 0.1 eV in a barrier changes a rate 49-fold at 25 °C and 5.6-fold at 400 °C.", "hopping on the terrace": {"prefactor": "4.9e12, 4.8e12, 4.8e12, 4.8e12 (from vibrations of 4.3, 4.3 and 5.7 THz at the site, and 4.4 and 5.1 THz across the saddle)", "RPBE": "4.7e-1, 1.9e2, 1.8e5, 8.2e6", "r²SCAN+rVV10": "1.2e0, 4.1e2, 3.1e5, 1.2e7"}, "hopping along the step's foot": {"prefactor": "5.0e12, 5.0e12, 4.9e12, 4.9e12 (from vibrations of 4.1, 4.5 and 5.6 THz at the site, and 3.5 and 5.9 THz across the saddle)", "RPBE": "1.6e5, 5.1e6, 2.7e8, 2.4e9", "r²SCAN+rVV10": "2.3e4, 1.1e6, 8.8e7, 1.0e9"}, "descending by a hop": {"prefactor": "4.2e12, 4.2e12, 4.1e12, 4.1e12 (from vibrations of 4.1, 4.3 and 5.8 THz at the site, and 4.0 and 6.1 THz across the saddle)", "RPBE": "5.9e-5, 1.4e-1, 1.0e3, 1.4e5", "r²SCAN+rVV10": "1.5e-8, 2.0e-4, 9.3e0, 3.7e3"}, "descending by exchange": {"prefactor": "4.9e12, 4.8e12, 4.8e12, 4.8e12 (assumed to be that for hopping on the terrace, so these rates may be tenfold off or more)", "RPBE": "3.6e0, 9.7e2, 5.8e5, 2.0e7", "r²SCAN+rVV10": "5.6e-3, 5.6e0, 1.5e4, 1.1e6"}}, "sites_and_saddles_in_RPBE": {"terrace site": {"nearest_neighbours_A": "2 Ni at 2.32, 2 Ni at 2.33", "distance_beyond_the_edge's_row_A": -3.71, "height_over_the_edge's_row_A": 1.56, "most_displaced_atom_of_the_slab": "Ni, by 0.07 Å", "adatom's_Bader_charge_e": 0.13, "adatom's_Hirshfeld_moment_muB_along_the_top_layer's": 2.17, "change_in_the_work_function_eV": -0.25, "atoms_around_the_adatom_A": "Co 0.00 0.00 0.00; Ni 1.28 1.48 -1.25; Ni -1.28 1.48 -1.25; Ni 1.28 -1.05 -1.64; Ni -1.28 -1.05 -1.64; Ni 0.00 0.48 -3.18; Ni 0.00 -2.00 -3.57; Ni 2.51 0.48 -3.19; Ni -2.51 0.48 -3.19; Ni 0.00 2.97 -2.82"}, "saddle on the terrace": {"energy_over_the_terrace_site_eV": 0.77, "nearest_neighbours_A": "2 Ni at 2.21", "distance_beyond_the_edge's_row_A": -3.71, "height_over_the_edge's_row_A": 1.78, "most_displaced_atom_of_the_slab": "Ni, by 0.11 Å", "adatom's_Bader_charge_e": 0.17, "adatom's_Hirshfeld_moment_muB_along_the_top_layer's": 2.22, "change_in_the_work_function_eV": -0.35, "adatom's_rough_share_of_the_motion_along_the_path": 0.94, "atoms_around_the_adatom_A": "Co 0.00 0.00 0.00; Ni 0.00 1.60 -1.53; Ni 0.00 -1.08 -1.93; Ni 2.49 1.48 -1.48; Ni -2.49 -0.98 -1.85; Ni -2.49 1.48 -1.48; Ni 2.49 -0.99 -1.85; Ni 1.26 0.51 -3.41; Ni -1.26 0.51 -3.41; Ni 0.00 3.98 -1.19; Ni 0.00 -3.48 -2.29"}, "site at the brink": {"energy_over_the_terrace_site_eV": 0.055, "nearest_neighbours_A": "4 Ni at 2.33", "distance_beyond_the_edge's_row_A": -1.21, "height_over_the_edge's_row_A": 1.55, "most_displaced_atom_of_the_slab": "Ni, by 0.07 Å", "adatom's_Bader_charge_e": 0.11, "adatom's_Hirshfeld_moment_muB_along_the_top_layer's": 2.15, "change_in_the_work_function_eV": -0.26, "atoms_around_the_adatom_A": "Co 0.00 0.00 0.00; Ni -1.28 -1.05 -1.63; Ni 1.29 -1.05 -1.63; Ni -1.28 1.44 -1.32; Ni 1.28 1.44 -1.32; Ni 0.00 0.48 -3.19; Ni 0.00 3.01 -2.74; Ni 0.00 -2.00 -3.56; Ni -2.52 0.49 -3.20; Ni 2.52 0.49 -3.20"}, "saddle of the descent by a hop": {"energy_over_the_terrace_site_eV": 1.052, "nearest_neighbours_A": "2 Ni at 2.22", "distance_beyond_the_edge's_row_A": 0.61, "height_over_the_edge's_row_A": 1.7, "most_displaced_atom_of_the_slab": "Ni, by 0.07 Å", "adatom's_Bader_charge_e": 0.16, "adatom's_Hirshfeld_moment_muB_along_the_top_layer's": 2.25, "change_in_the_work_function_eV": -0.39, "adatom's_rough_share_of_the_motion_along_the_path": 0.97, "atoms_around_the_adatom_A": "Co 0.00 0.00 0.00; Ni 1.32 -0.34 -1.75; Ni -1.32 -0.34 -1.75; Ni 0.00 1.23 -3.14; Ni 1.26 -2.79 -2.11; Ni -1.26 -2.79 -2.11; Ni 0.00 -1.29 -3.63; Ni 3.78 -0.34 -1.78; Ni -3.78 -0.34 -1.78"}, "saddle of the descent by exchange": {"energy_over_the_terrace_site_eV": 0.773, "nearest_neighbours_A": "1 Ni at 2.21, 1 Ni at 2.23, 1 Ni at 2.29, 1 Ni at 2.47, 1 Ni at 2.61", "distance_beyond_the_edge's_row_A": -0.9, "height_over_the_edge's_row_A": 1.01, "most_displaced_atom_of_the_slab": "Ni, by 1.03 Å, with its neighbours 1 Co at 2.23, 1 Ni at 2.33, 1 Ni at 2.37, 1 Ni at 2.53 Å", "adatom's_Bader_charge_e": 0.12, "adatom's_Hirshfeld_moment_muB_along_the_top_layer's": 2.07, "change_in_the_work_function_eV": -0.11, "adatom's_rough_share_of_the_motion_along_the_path": 0.42, "atoms_around_the_adatom_A": "Co 0.00 0.00 0.00; Ni -0.90 -1.63 -1.20; Ni -0.86 2.00 -0.47; Ni 1.82 1.13 -0.82; Ni 1.69 -1.39 -1.13; Ni 0.42 0.11 -2.58; Ni -2.03 0.09 -2.66; Ni -3.20 1.10 -0.83; Ni 0.50 2.61 -2.30; Ni -3.34 -1.39 -1.20; Ni 0.46 -2.39 -3.09; Ni 2.98 0.11 -2.70; Ni -2.06 2.63 -2.37"}, "site at the step's foot": {"energy_over_the_terrace_site_eV": -0.337, "nearest_neighbours_A": "2 Ni at 2.34, 2 Ni at 2.40, 1 Ni at 2.45", "distance_beyond_the_edge's_row_A": 2.5, "height_over_the_edge's_row_A": -0.09, "most_displaced_atom_of_the_slab": "Ni, by 0.07 Å", "adatom's_Bader_charge_e": 0.17, "adatom's_Hirshfeld_moment_muB_along_the_top_layer's": 2.1, "change_in_the_work_function_eV": -0.11, "atoms_around_the_adatom_A": "Co 0.00 0.00 0.00; Ni 1.30 -0.93 -1.71; Ni -1.30 -0.93 -1.71; Ni 1.26 1.55 -1.32; Ni -1.26 1.55 -1.33; Ni 0.00 -2.44 -0.28; Ni 0.00 0.58 -3.28; Ni 2.51 -2.49 -0.27; Ni -2.52 -2.49 -0.27; Ni 0.00 -1.90 -3.70; Ni 2.51 0.57 -3.28; Ni -2.52 0.57 -3.28; Ni 0.00 3.04 -2.88"}, "saddle along the step's foot": {"energy_over_the_terrace_site_eV": 0.107, "nearest_neighbours_A": "1 Ni at 2.24, 1 Ni at 2.44, 1 Ni at 2.45, 1 Ni at 2.46", "distance_beyond_the_edge's_row_A": 2.19, "height_over_the_edge's_row_A": 0.23, "most_displaced_atom_of_the_slab": "Ni, by 0.20 Å", "adatom's_Bader_charge_e": 0.19, "adatom's_Hirshfeld_moment_muB_along_the_top_layer's": 2.13, "change_in_the_work_function_eV": -0.12, "adatom's_rough_share_of_the_motion_along_the_path": 0.9, "atoms_around_the_adatom_A": "Co 0.00 0.00 0.00; Ni -0.02 -0.61 -2.15; Ni -0.02 1.85 -1.59; Ni 1.23 -2.05 -0.53; Ni -1.25 -2.05 -0.53; Ni 2.50 -0.53 -1.94; Ni -2.53 -0.53 -1.94; Ni 2.49 1.92 -1.64; Ni -2.52 1.92 -1.64; Ni 1.25 0.94 -3.57; Ni -1.28 0.95 -3.57; Ni -0.02 -3.08 -2.42"}}, "clean_surface": {"work_function_eV": {"RPBE": 4.63, "r²SCAN+rVV10": 4.88}, "largest_Hirshfeld_moment_of_an_atom_muB": {"RPBE": 0.78, "r²SCAN+rVV10": 0.92}}, "free_atom": {"moment_muB": {"RPBE": 3.0, "r²SCAN+rVV10": 3.0}}, "run_times": ["r²SCAN+rVV10 relaxation of a bulk metal in the DFT code (1 atoms): 9 s on 8 vCPUs (AMD EPYC).", "r²SCAN+rVV10 relaxation of a clean slab (80 atoms): 1,338 s on 16 vCPUs (Intel Xeon).", "RPBE relaxation of a bulk metal in the DFT code (1 atoms): 8 s on 8 vCPUs (AMD EPYC).", "RPBE relaxation of a clean slab, 2 runs (80 atoms): 109 to 387 s each on 16 vCPUs (Intel Xeon 6975P-C).", "search for sites and paths on the learned potential PET-OMat-S v1.0.0 (81 atoms): 132 s on 8 vCPUs (Intel Xeon).", "RPBE single points that steer the search in the DFT code, 7 runs (81 atoms): 12 to 23 s each on one H100.", "search for sites and paths on the learned potential PET-OMat-S v1.0.0, corrected to the DFT points so far, 3 runs (81 atoms): 111 to 259 s each on 8 vCPUs (AMD EPYC, Intel Xeon).", "RPBE points that settle a minimum, and its search for lower states, in the DFT code, 3 runs (81 atoms): 26 to 69 s each on one H100.", "RPBE points that settle a saddle, and its search for lower states, in the DFT code, 4 runs (81 atoms): 46 to 59 s each on one H100.", "RPBE single point of a clean slab, with the search for lower states, in the DFT code (80 atoms): 491 s on 16 vCPUs (AMD EPYC 9755).", "RPBE states of a free atom in the DFT code (1 atoms): 30 s on 8 vCPUs (AMD EPYC).", "RPBE single points for the adatom's vibrations in the DFT code, 6 runs (81 atoms): 34 to 57 s each on one H100.", "r²SCAN+rVV10 single point of a clean slab, with the search for lower states, in the DFT code (80 atoms): 1,713 s on 16 vCPUs (Intel Xeon).", "r²SCAN+rVV10 states of a free atom in the DFT code (1 atoms): 152 s on 8 vCPUs (AMD EPYC).", "r²SCAN+rVV10 points that settle a minimum, and its search for lower states, in the DFT code, 3 runs (81 atoms): 55 to 84 s each on one H100.", "r²SCAN+rVV10 points that settle a saddle, and its search for lower states, in the DFT code, 4 runs (81 atoms): 67 to 125 s each on one H100."]}